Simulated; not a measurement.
{"formula": "Sc3RuPt2Ge3", "space_group": "Amm2", "property": "electric field gradients and quadrupole couplings", "method": {"name": "r²SCAN", "program": "dft", "known_error": "These runs use's own PAW data, which differ from the ground state's."}, "notes": ["The gradients are for atoms at rest. Vzz is the tensor's principal value of largest size. A coupling is the size of eQVzz/h, for the isotope's tabulated quadrupole moment Q (Stone, IAEA, INDC(NDS)-0833, 2021). A site's number counts its element's sites in the structure's order.", "Spin–orbit coupling is left out, which can move the gradients at and beside Pt. In our tests it moved some heavy elements' by next to nothing, and Bi's in Bi₂Se₃ by over half.", "We haven't compared a gradient at Pt with measurement, so the known error doesn't cover it."], "caution": "Some of these results are doubtful; see the notes after them.", "structure": {"cell": {"a": 3.927, "b": 11.503, "c": 6.674}, "sites": [["Sc", "2a", 0, 0, 0], ["Sc", "4d", 0, 0.2101, 0.3645], ["Ru", "2b", 0.5, 0, 0.3358], ["Pt", "4e", 0.5, 0.1246, 0.7016], ["Ge", "2a", 0, 0, 0.568], ["Ge", "4e", 0.5, 0.1641, 0.0803]], "relaxed_in": "r²SCAN", "starting_structure": "a calculated one from the Open Quantum Materials Database"}, "values": {"sites": {"Sc1": {"Vzz_1e21_V_per_m2": -0.43, "asymmetry": 0.23, "isotope": "45Sc", "quadrupole_coupling_size_MHz": 2.27, "highest_NQR_line_MHz": 0.484}, "Sc2": {"Vzz_1e21_V_per_m2": -0.88, "asymmetry": 0.02, "isotope": "45Sc", "quadrupole_coupling_size_MHz": 4.67, "highest_NQR_line_MHz": 1.0}, "Ru": {"Vzz_1e21_V_per_m2": -1.1, "asymmetry": 0.78, "isotope": "101Ru", "quadrupole_coupling_size_MHz": 12.2, "highest_NQR_line_MHz": 3.36}, "Pt": {"Vzz_1e21_V_per_m2": -7.65, "asymmetry": 0.29, "Vzz_axis": "towards a neighbouring Ge"}, "Ge1": {"Vzz_1e21_V_per_m2": -4.43, "asymmetry": 0.77, "isotope": "73Ge", "quadrupole_coupling_size_MHz": 21.0, "highest_NQR_line_MHz": 3.32}, "Ge2": {"Vzz_1e21_V_per_m2": 6.65, "asymmetry": 0.96, "isotope": "73Ge", "quadrupole_coupling_size_MHz": 31.5, "highest_NQR_line_MHz": 4.84}}}, "ground_state": {"method": "r²SCAN", "program": "dft", "energy_above_hull_meV_per_atom": 23, "magnetic_order": "none"}, "notes_on_the_results": {"notes": ["By Löwdin's projections in the DFT code, Pt's d orbitals hold 8.95 electrons, and dxy + dx²−y² − (dxz + dyz)/2 − dz² is +0.05, with z along the axis of Vzz. These counts move charge from anions to cations, so they compare only between sites with like neighbours, and to about 0.03 electron. A positive imbalance makes Vzz more positive, but uneven p orbitals, which aren't counted, often outweigh it.", "The gradient at Pt is what is left of large parts that cancel.", "At Sc1, Sc2, Ru, Ge1 and Ge2, a coarser mesh of k-points may change the gradient by up to a quarter, or by 0.04 × 10²¹ V/m² where it is small.", "Where the asymmetry is near 1, Vzz's sign and axis say little."]}, "run_times": {"this_property": ["r²SCAN single point with electric field gradients (9 atoms, 2,688 k-points): 6.8 min on 4 vCPUs (Intel Xeon).", "r²SCAN single point with electric field gradients on a coarser k-mesh as a check (9 atoms, 1,200 k-points): 79 s on 4 vCPUs (Intel Xeon).", "r²SCAN single point (9 atoms, 648 k-points): 53 s on 4 vCPUs (AMD EPYC).", "Together these used 36 vCPU-minutes."]}}